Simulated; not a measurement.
{"formula": "Ni7Pd5", "space_group": "C2/m", "property": "magnetic moments under pressure", "method": {"name": "r²SCAN, from cells of slightly less and more volume with the shape and atoms relaxed, at 0 K", "program": "dft", "known_error": "In our tests of r²SCAN on three strongly magnetic metals, the net moment's fall with pressure was within 12% of the measured one in two of them, but three times too small in YFe₂, and in 29 crystals whose d ln m/d ln V was 1 or more, another meta-GGA found no magnetic order in half, and typically differed by a factor of two in the rest."}, "notes": ["The remaining notes are on the crystal's structure and ground state.", "r²SCAN can give a metal moments that are too large, or that the real one lacks, and can choose the wrong order."], "structure": {"cell": {"a": 13.344, "b": 2.651, "c": 9.717, "beta": 117.99}, "sites": [["Ni", "2a", 0, 0, 0], ["Ni", "4i", 0.1296, 0, 0.7455], ["Ni", "4i", 0.1661, 0, 0.495], ["Ni", "4i", 0.4705, 0, 0.7446], ["Pd", "2d", 0, 0.5, 0.5], ["Pd", "4i", 0.1994, 0, 0.258], ["Pd", "4i", 0.3404, 0, 0.0082]], "relaxed_in": "r²SCAN", "starting_structure": "a calculated one from the Alexandria database"}, "values": {"log_moment_slope_with_log_volume": 0.57, "hydrostatic_bulk_modulus_GPa": 184}, "ground_state": {"method": "r²SCAN", "program": "dft", "energy_above_hull_meV_per_atom": 68, "magnetic_order": "ferromagnetic"}, "notes_on_the_results": {"notes": ["With 2% less and more volume (steps of 0.02 in ln V), and the shape and atoms relaxed, in the same magnetic order, the pressure changes by +3.87 and −3.48 GPa, which is a bulk modulus of 184 GPa. Each 1% of volume changes a by 0.34%, b by 0.31% and c by 0.34%, and the angles too.", "The integral of the spin density's size, which is 0.74 μB per atom, changes by −1.17% when squeezed and by +1.10% when stretched, so d ln m/d ln V is 0.57. The net moment changes by −0.084 and +0.080 μB per formula unit."]}, "run_times": {"this_property": ["r²SCAN relaxation in a fixed cell, 9 runs (12 atoms, 576 k-points, spin-polarised): from 67 s (2 steps) to 1.8 min (4 steps) on 16 vCPUs (AMD EPYC), summing to 13 min."]}}